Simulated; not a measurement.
{"material": "amorphous Nb₅₉Ga₃₁La₁₀ oxide", "family": "optical oxide films and glasses", "design": {"base": "Nb", "second": "Ga", "second_percent": 31, "third": "La", "third_percent": 10, "fourth": null, "fourth_percent": 0}, "nominal_atomic_percent": {"Ga": 10.03, "La": 3.24, "Nb": 19.09, "O": 67.64}, "method": "One cell of this glass, which learned potentials quenched from the melt and DFT then relaxed. One cell's values scatter about the glass's. Springs kept the hot anions from pairing. So fast a quench leaves more disorder than a real glass has, and the composition may really crystallise or unmix. VASP then calculated the cells in r²SCAN+rVV10 at one k-point, without spin. A cell counts as relaxed if no force is over 0.15 eV/Å. A learned potential proposes how the ions follow a strain or a field, and directions in which it slides are pinned. That can leave one cell's modulus a fifth too high. The moduli are Voigt's averages, an upper bound. Neighbours are counted within 1.32 times the cation's usual distance to its three nearest anions, and their means are over the cations. The mean bond length averages each kind of bond's median. The formation energy is from the elements' crystals and molecules, whose runs had their own cutoff and k-meshes, with no correction. The electrons' responses are plain r²SCAN's. The spectrum is of independent electrons on a finer mesh, with the empty bands raised by HSE06's shift. Tauc's line is fitted where α is 30,000 to 200,000 per cm, and no gap is given where it ends well below the cells' lowest transitions. The index is at 633 nm, from ε∞ in a finite field, with that spectrum's dispersion.", "check_against_measurements": {"summary": "Against measurements on dense films and bulk glasses of oxides and oxynitrides, this method's mean error, and its root-mean-square error in a change, were: density 1% low and 5% (45 cases); Young's modulus 18% low and 21% (29 cases); index 1% high and 3% (34 cases); dielectric constant κ 3% low and 37% (76 cases); Tauc gap 13% low and 23% (31 cases, and 1 with no value). Over amorphous materials of all sorts, they were 1% high and 2% for 50 bond lengths, and 1% high and 13% for 53 coordination numbers. No formation energy or thermal conductivity was compared.", "properties": {"density": {"bar": "met", "least_change_taken_as_resolved": "12%"}, "Young's modulus": {"bar": "missed, with an error in a change of 21% (23% among films), against a bar of 11% and 64% for predicting no change", "least_change_taken_as_resolved": "26%"}, "refractive index": {"bar": "missed, with an error in a change of 4.1% among films, against a bar of 3.5% and 19% for predicting no change", "least_change_taken_as_resolved": "7%"}, "dielectric constant κ": {"bar": "missed, with an error in a change of 37% (45% among films), against a bar of 15% and 90% for predicting no change", "least_change_taken_as_resolved": "57%"}, "Tauc gap": {"bar": "missed, with an error in a change of 23%, against a bar of 9% and 39% for predicting no change", "least_change_taken_as_resolved": "26%"}, "mean bond length": {"bar": "missed, with an error in a change of 2.7% among films, against a bar of 2% and 22% for predicting no change", "least_change_taken_as_resolved": "4%"}, "mean coordination number": {"bar": "missed, with an error in a change of 13% (15% among films), against a bar of 10% and 69% for predicting no change", "least_change_taken_as_resolved": "17%"}}}, "atoms_in_the_cell": {"Ga": 10, "La": 4, "Nb": 18, "O": 66}, "density_g_per_cm3": 4.887, "mean_coordination": 5.5, "mean_bond_length_angstrom": 2.037, "formation_energy_ev_per_atom": -2.755, "failures": ["It gave no elastic constants. They came out unstable, which this method's noise can cause."], "structure_from_the_learned_potential": {"cubic_cell_side_angstrom": 11.324, "positions_angstrom": {"Ga": [[4.376, 5.927, 7.457], [2.247, 0.571, 10.077], [4.866, 7.482, 1.194], [10.422, 11.0, 10.554], [9.165, 3.731, 8.163], [4.21, 4.747, 1.744], [11.081, 6.979, 7.072], [3.644, 10.553, 1.222], [8.909, 5.33, 2.801], [0.856, 4.112, 7.58]], "La": [[2.09, 9.995, 6.758], [6.821, 2.847, 6.06], [7.369, 0.557, 9.094], [0.996, 6.488, 1.753]], "Nb": [[4.569, 10.661, 4.588], [4.134, 2.52, 3.901], [0.083, 3.085, 3.042], [0.167, 10.731, 2.242], [10.623, 1.482, 6.142], [3.33, 6.27, 4.338], [7.011, 5.543, 11.214], [11.004, 3.109, 10.59], [4.733, 8.588, 9.686], [6.291, 9.241, 6.927], [3.716, 1.776, 7.226], [6.791, 7.702, 3.923], [10.385, 8.366, 3.905], [5.095, 2.254, 0.038], [8.936, 8.182, 9.618], [2.783, 3.948, 9.825], [7.503, 6.231, 7.484], [1.24, 8.494, 9.857]], "O": [[7.299, 5.578, 9.237], [4.03, 4.536, 3.605], [4.623, 10.046, 6.74], [7.384, 8.155, 8.418], [10.064, 1.462, 10.34], [5.501, 7.107, 10.721], [10.172, 10.591, 0.966], [3.625, 0.637, 0.012], [5.782, 5.631, 1.367], [9.683, 3.738, 3.302], [4.115, 2.542, 9.647], [3.157, 4.232, 0.301], [8.128, 7.37, 11.0], [9.556, 7.0, 8.145], [0.905, 4.482, 9.486], [9.668, 4.175, 9.826], [5.493, 1.256, 4.388], [10.764, 2.818, 7.596], [3.464, 6.529, 1.993], [0.314, 2.356, 4.847], [0.24, 5.359, 6.536], [4.205, 9.04, 0.328], [1.867, 10.465, 1.579], [10.804, 10.357, 3.969], [2.732, 0.483, 8.31], [6.356, 1.025, 11.203], [8.889, 1.491, 5.683], [2.989, 9.255, 9.249], [5.506, 1.508, 7.536], [6.206, 8.16, 2.258], [3.651, 5.346, 9.022], [0.124, 8.619, 2.306], [7.424, 10.601, 7.115], [4.891, 7.646, 7.978], [9.043, 10.136, 9.652], [5.783, 9.979, 9.265], [11.125, 3.746, 0.947], [0.122, 1.344, 2.246], [6.155, 9.552, 4.857], [8.539, 8.578, 3.832], [1.295, 4.431, 2.985], [8.396, 5.14, 1.027], [1.454, 2.22, 10.321], [4.884, 7.257, 4.422], [2.618, 1.837, 3.427], [0.065, 11.268, 6.741], [10.25, 6.544, 3.137], [4.604, 10.735, 2.728], [3.136, 5.916, 6.153], [1.022, 7.95, 8.067], [0.873, 10.557, 10.123], [7.474, 5.961, 3.769], [5.975, 5.177, 6.924], [3.29, 0.67, 5.782], [1.779, 7.078, 3.935], [7.107, 7.556, 6.067], [8.605, 4.858, 6.793], [4.828, 2.815, 1.889], [10.746, 8.226, 10.36], [2.434, 3.225, 7.766], [6.201, 3.775, 10.944], [7.858, 2.517, 8.074], [4.267, 3.104, 5.782], [3.029, 9.696, 4.661], [1.928, 7.264, 10.949], [10.955, 8.124, 5.658]]}}, "structure_relaxed_by_dft": {"cubic_cell_side_angstrom": 11.06, "positions_angstrom": {"Ga": [[3.895, 6.135, 7.149], [2.117, 0.506, 9.522], [4.763, 7.311, 1.025], [9.961, 10.822, 10.487], [9.459, 3.976, 7.824], [4.354, 4.493, 1.642], [10.849, 6.819, 7.165], [3.427, 10.468, 1.207], [8.751, 4.931, 2.947], [1.027, 3.642, 6.633]], "La": [[1.522, 9.755, 6.112], [6.898, 2.79, 5.525], [7.329, 0.868, 8.953], [0.861, 6.186, 1.429]], "Nb": [[4.543, 10.455, 4.499], [3.986, 2.224, 3.696], [0.366, 2.944, 3.19], [0.083, 10.336, 2.29], [10.016, 1.471, 6.256], [2.917, 5.908, 4.03], [7.284, 4.86, 10.918], [10.772, 3.104, 10.469], [4.543, 8.674, 9.411], [6.271, 9.281, 6.851], [3.895, 1.717, 6.974], [6.471, 7.288, 3.966], [10.209, 7.878, 3.857], [4.874, 2.026, 10.976], [8.562, 7.951, 9.578], [2.651, 3.921, 9.454], [7.121, 6.075, 7.345], [1.155, 8.502, 9.724]], "O": [[7.068, 5.362, 9.061], [4.109, 4.235, 3.471], [4.796, 10.547, 6.489], [6.955, 7.948, 8.403], [9.631, 1.555, 10.238], [5.107, 7.129, 10.262], [9.683, 10.537, 1.184], [3.291, 0.752, 11.0], [5.89, 5.33, 0.999], [9.668, 3.494, 3.594], [4.034, 2.372, 9.179], [3.495, 3.903, 0.084], [7.979, 6.907, 10.93], [9.237, 6.932, 8.068], [0.948, 4.649, 9.992], [9.355, 4.177, 9.672], [5.65, 1.239, 4.28], [10.86, 2.669, 7.743], [3.47, 6.192, 1.839], [0.445, 2.52, 5.245], [10.959, 5.033, 7.019], [4.306, 9.074, 0.446], [1.637, 10.126, 1.34], [11.052, 9.777, 4.114], [2.485, 0.539, 7.705], [5.988, 0.642, 10.896], [8.753, 1.38, 4.978], [2.818, 9.569, 9.37], [5.735, 1.776, 7.344], [6.049, 7.79, 2.268], [3.295, 5.475, 8.749], [10.81, 8.309, 2.062], [7.611, 10.411, 6.971], [4.313, 7.913, 7.607], [8.571, 9.893, 9.68], [5.685, 10.008, 8.815], [0.075, 3.471, 1.218], [0.014, 1.134, 2.805], [6.026, 9.262, 4.722], [8.408, 8.087, 3.898], [1.456, 4.604, 3.339], [8.577, 4.54, 1.163], [1.327, 2.197, 9.918], [4.685, 6.749, 4.389], [2.283, 2.201, 3.049], [10.637, 10.905, 6.725], [10.152, 6.103, 3.169], [4.085, 0.134, 2.737], [2.595, 5.739, 5.895], [1.13, 7.858, 7.952], [0.561, 10.462, 9.786], [7.24, 5.522, 3.818], [5.52, 5.308, 6.801], [3.201, 0.857, 5.202], [1.694, 7.149, 3.531], [6.941, 7.514, 6.034], [8.268, 4.788, 6.594], [4.862, 2.567, 1.786], [10.443, 8.042, 10.209], [2.579, 3.257, 7.474], [6.473, 3.176, 10.482], [8.481, 2.276, 7.364], [4.25, 2.995, 5.552], [3.144, 9.29, 4.546], [2.016, 7.395, 10.84], [10.912, 7.763, 5.638]]}}, "run_times": ["melt and quench on the learned potential PET-MAD-S 1.6 (with VASP's single points, to correct its pressure), 6 runs (98 to 99 atoms): 7,814 to 10,681 s each on 4 vCPUs (AMD EPYC).", "r²SCAN+rVV10 relaxation in VASP, 6 runs (98 to 99 atoms): 792 to 5,470 s each on 16 vCPUs (AMD EPYC, Intel Xeon).", "r²SCAN response to a field in VASP, 4 runs (99 atoms): 2,125 to 4,527 s each on 16 vCPUs (AMD EPYC, Intel Xeon).", "r²SCAN response to a field in VASP (again, by damped steps, as the Born charges had missed their sum rule), 2 runs (99 atoms): 5,686 to 6,095 s each on 16 vCPUs (AMD EPYC).", "r²SCAN+rVV10 force constants in VASP, 4 runs (99 atoms): 1,266 to 1,693 s each on 16 vCPUs (AMD EPYC, Intel Xeon).", "r²SCAN+rVV10 elastic constants in VASP, 5 runs (99 atoms): 2,176 to 3,264 s each on 16 vCPUs (AMD EPYC, Intel Xeon).", "HSE06 levels in VASP, 4 runs (99 atoms): 354 to 417 s each on 16 vCPUs (AMD EPYC, Intel Xeon).", "r²SCAN optical spectrum in VASP, 4 runs (99 atoms): 974 to 1,708 s each on 16 vCPUs (AMD EPYC).", "r²SCAN+rVV10 elastic constants in VASP, with no result: 2,952 s on 16 vCPUs (Intel Xeon)."]}